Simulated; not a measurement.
{"formula": "Ca7Mg6Si14", "space_group": "P6/mmm", "property": "plasma frequency and Fermi velocity", "method": {"name": "r²SCAN", "program": "The DFT code and BoltzTraP2 26.3.1", "known_error": "In our tests on 28 metals, its plasma frequencies missed the measured ones by 13% in the median and were mostly too high, most of all in the magnets Fe and FeSn, at 1.7 and 2.6 times the measured."}, "notes": ["BoltzTraP2 interpolated the bands from 45 irreducible k-points. The sums over the Fermi surface are at 300 K, without spin–orbit coupling. The plasma frequency is Drude's, unscreened. All electrons are taken to have one mean free path λ, which isn't calculated. Correlations that make electrons heavier are left out."], "values": {"plasma_frequency_eV": 2.52, "rms_fermi_velocity_1e5_m_per_s": 6.18, "resistivity_times_mean_free_path_1e-16_ohm_m2": 48.9, "lowest_plasma_frequency_eV": 1.23, "highest_plasma_frequency_eV": 3.99, "resistivity_times_mean_free_path_along_best_axis_1e-16_ohm_m2": 20.0, "resistivity_times_mean_free_path_along_worst_axis_1e-16_ohm_m2": 177}, "structure": {"cell": {"a": 12.909, "c": 4.205}, "sites": [["Ca", "1a", 0, 0, 0], ["Ca", "6l", 0.186, 0.372, 0], ["Mg", "6m", 0.4142, 0.8284, 0.5], ["Si", "2c", "1/3", "2/3", 0], ["Si", "6k", 0.1803, 0, 0.5], ["Si", "6k", 0.3557, 0, 0.5]], "relaxed_in": "r²SCAN", "starting_structure": "a calculated one from the Materials Project"}, "ground_state": {"method": "r²SCAN", "program": "dft", "energy_above_hull_meV_per_atom": 51, "magnetic_order": "none"}, "notes_on_the_results": {"notes": ["The plasma frequency is 1.23 eV in the ab plane and 3.99 along c, with a root mean square of 2.52. On their own k-mesh, these sums have 0.14 states per eV and atom at the Fermi level.", "The resistivity times λ is 177 × 10⁻¹⁶ Ω m² in the ab plane and 20.0 along c, with a harmonic mean of 48.9."]}, "run_times": {"this_property": ["r²SCAN single point with band energies, 3 runs (27 atoms, 90 k-points): from 22 s (bands at 45 k-points) to 1.8 min (bands at 320 k-points) on 16 vCPUs (Intel Xeon), summing to 2.6 min.", "BoltzTraP2, band interpolation and Boltzmann transport, 2 runs (27 atoms, 6 bands): 2 s (45 irreducible k-points) and 3 s (24 irreducible k-points) on 4 vCPUs (AMD EPYC).", "Together these used 42 vCPU-minutes."]}}